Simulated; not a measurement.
{"formula": "Ag6AlF12", "space_group": "R-3", "property": "magnetic moments under pressure", "method": {"name": "r²SCAN, from cells of slightly less and more volume with the shape and atoms relaxed, at 0 K", "program": "dft", "known_error": "In our tests of r²SCAN on three strongly magnetic metals, the net moment's fall with pressure was within 12% of the measured one in two of them, but three times too small in YFe₂, and in 29 crystals whose d ln m/d ln V was 1 or more, another meta-GGA found no magnetic order in half, and typically differed by a factor of two in the rest."}, "notes": ["The remaining notes are on the crystal's structure and ground state.", "Without a U, r²SCAN can turn an insulating oxide or halide with moments into a metal.", "r²SCAN can give a metal moments that are too large, or that the real one lacks, and can choose the wrong order."], "caution": "The crystal's structure or ground state is in some doubt; see the notes after the results.", "values": {"log_moment_slope_with_log_volume": 0.05, "hydrostatic_bulk_modulus_GPa": 64.6}, "structure": {"cell": {"a": 9.65, "c": 9.801}, "sites": [["Ag", "18f", 0.0482, 0.2598, 0.6595], ["Al", "3a", 0, 0, 0], ["F", "18f", 0.0328, 0.2224, 0.3948], ["F", "18f", 0.0678, 0.1792, 0.8971]], "relaxed_in": "r²SCAN", "starting_structure": "a calculated one from the Alexandria database"}, "ground_state": {"method": "r²SCAN", "program": "dft", "energy_above_hull_meV_per_atom": 10, "magnetic_order": "ferromagnetic", "kind_of_order_is_decided_in_this_method": false}, "notes_on_the_results": {"notes": ["With 2% less and more volume (steps of 0.02 in ln V), and the shape and atoms relaxed, in the same magnetic order, the pressure changes by +1.39 and −1.19 GPa, which is a bulk modulus of 64.6 GPa. Each 1% of volume changes a by 0.17% and c by 0.66%.", "The integral of the spin density's size, which is 0.17 μB per atom, changes by −0.07% when squeezed and by +0.14% when stretched, so d ln m/d ln V is 0.05. The net moment doesn't change.", "The remaining notes are on the crystal's structure and ground state.", "The magnetic order is undecided, since the lowest states are too close to rank with confidence."]}, "run_times": {"this_property": ["r²SCAN relaxation in a fixed cell, 5 runs (19 atoms, 325 k-points, spin-polarised): from 28 s (1 step) to 87 s (6 steps) on 16 vCPUs (AMD EPYC), summing to 4.5 min."]}}